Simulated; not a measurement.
{"formula": "Tl6IBr5", "space_group": "C2/m", "property": "relaxed structure and formation energy", "method": {"name": "r²SCAN+rVV10", "program": "our DFT code"}, "notes": ["A learned potential took the relaxation's first steps, and DFT finished it. No distortion of lower symmetry was looked for, except any that an order of spins or orbitals brings, so the crystal may be unstable against one.", "The values with spin–orbit coupling rest on a further run, with no atom moved. All the others leave it out. In our tests on six compounds, our DFT code and VASP differed by 0.01 eV per atom on average in the coupling's effect on the formation energy.", "The hull is built from a list of measured and predicted phases of these elements, in the same method. Most of those were relaxed by a learned potential and then loosely by DFT, which in a few left the potential's cell as it was.", "Without spin–orbit coupling, which lowers free atoms of Tl, Pb, Bi and Po, the cohesive energy is too high.", "A label such as Tl1 counts that element's sites, in the structure's order.", "The formation energy is relative to hcp Tl, solid I₂ and solid Br₂.", "Our list of phases has no other structure of this formula, so none was compared.", "Without spin–orbit coupling, the gap in r²SCAN+rVV10 of a halide of Tl or Pb is typically about 10% too narrow.", "With spin–orbit coupling a gap in r²SCAN+rVV10 is usually too narrow, so it needn't be nearer the real one than the gap without."], "structure": {"cell": {"a": 8.103, "b": 14.234, "c": 8.158, "beta": 109.99}, "sites": [["Tl", "4i", 0.2649, 0, 0.7508], ["Tl", "8j", 0.2397, 0.3274, 0.7404], ["I", "2a", 0, 0, 0], ["Br", "2d", 0, 0.5, 0.5], ["Br", "4g", 0, 0.3275, 0], ["Br", "4h", 0, 0.1566, 0.5]], "relaxed_in": "r²SCAN+rVV10", "before_relaxation": {"source": "a calculated one from the Alexandria database", "space_group": "C2/m", "cell": {"a": 8.338, "b": 14.46, "c": 8.343, "beta": 109.55}, "sites": [["Tl", "4i", 0.2587, 0, 0.7447], ["Tl", "8j", 0.2427, 0.3281, 0.7452], ["I", "2a", 0, 0, 0], ["Br", "2d", 0, 0.5, 0.5], ["Br", "4g", 0, 0.3314, 0], ["Br", "4h", 0, 0.162, 0.5]]}}, "values": {"formation_energy_eV_per_atom": -0.882, "energy_above_hull_meV_per_atom": 34, "cohesive_energy_eV_per_atom": 2.8, "band_gap_eV": 2.26, "gap_is_direct": true, "least_direct_gap_eV": 2.26, "density_g_per_cm3": 6.58, "volume_Å3_per_atom": 36.85, "magnetic_order": "none", "formation_energy_with_spin_orbit_eV_per_atom": -0.798, "band_gap_with_spin_orbit_eV": 2.0, "least_direct_gap_with_spin_orbit_eV": 2.0, "dimensions_of_bonding": 3, "is_polar": false, "nearest_neighbours_Å": {"Tl–Br": 3.24, "Tl–I": 3.42}, "neighbours": {"Tl1": "5 Br (1 at 3.24, 2 at 3.28 and 2 at 3.34 Å) and 1 I at 3.42 Å [TlBr₅I octahedron, angles 86 to 95°]", "Tl2": "5 Br at 3.28 to 3.34 Å and 1 I at 3.45 Å [TlBr₅I octahedron, angles 86 to 95°]", "I": "6 Tl (2 at 3.42 and 4 at 3.45 Å)", "Br1": "6 Tl (2 at 3.24 and 4 at 3.32 Å)", "Br2": "6 Tl (2 at 3.28, 2 at 3.33 and 2 at 3.34 Å)", "Br3": "6 Tl (2 at 3.28, 2 at 3.31 and 2 at 3.34 Å)"}, "lowest_mixture_of_other_formulas": [{"formula": "TlBr", "space_group": "Pm-3m", "share_of_atoms": 0.833, "formation_energy_eV_per_atom": -0.954, "structure_is_from": "the Materials Project"}, {"formula": "TlI", "space_group": "Cmcm", "share_of_atoms": 0.167, "formation_energy_eV_per_atom": -0.724, "structure_is_from": "the Materials Project"}], "energy_above_that_mixture_meV_per_atom": 34}, "notes_on_the_results": {"notes": ["Through its 1 I and 5 Br, each Tl shares edges with 12 Tl, and corners with 6 Tl (Tl–Br/I–Tl 172 to 180°).", "The relaxed crystal is itself among the listed phases, one from Alexandria.", "No moments survive from a start with parallel spins.", "The band gap is direct, at Γ. The valence bands are as high at the zone-boundary point k = (0.5, 0.5, −0.5), to within 0.01 eV. Here k is in the reciprocal axes of the conventional cell."], "on_the_method": {"known_error": "On compounds with a large volume per atom in our tests, it missed measured formation enthalpies by 0.06 eV per atom and volumes by 1.7% on average. Its competing phases and elements may have used any of our builds. Put on one zero, their energies agreed within 0.13 meV per atom in nine of ten, but about one magnetic run in fifty ended in another state."}}, "run_times": {"relaxation_and_ground_state": ["The learned potential PET-MAD, first guess at the structure, which DFT may not use (12 atoms): 11 s on 4 vCPUs (AMD EPYC).", "Our DFT code, r²SCAN+rVV10 single point, 2 runs (12 atoms): 18 s (20 k-points) and 28 s (3×3×3 k-mesh, spin-polarised) on 4 vCPUs (Intel Xeon).", "Our DFT code, r²SCAN+rVV10 relaxation, 2 runs (12 atoms): 9 s (100 k-points, 2 steps) and 11 s (3×3×3 k-mesh, 7 steps) on 16 vCPUs.", "Our DFT code, r²SCAN+rVV10 single point with band energies, 2 runs (12 atoms, 3×3×3 k-mesh): 7 s (bands at 37 k-points) and 16 s (bands at 75 k-points) on 16 vCPUs.", "Our DFT code, r²SCAN+rVV10+SOC single point with band energies, 2 runs (12 atoms, 20 k-points): 15 s (bands at 8 k-points) and 36 s (with a search for the band edges over many further k-points) on 16 vCPUs (Intel Xeon).", "Together these used 29 vCPU-minutes."]}}